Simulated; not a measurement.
{"formula": "PbS2", "space_group": "Pnnm", "property": "band gap under pressure", "method": {"name": "r²SCAN+rVV10, from cells of slightly less and more volume with the shape and atoms relaxed, at 0 K", "program": "dft", "known_error": "In our tests of r²SCAN on nine mostly stiff crystals without moments, the gap's dE/d ln V was on average 1.0 eV from the measured one and its dE/dP 7 meV per GPa, though a soft crystal's error per GPa can be many times that."}, "notes": ["The slopes leave out spin–orbit coupling, which can change them.", "The remaining notes are on the crystal's structure and ground state.", "With spin–orbit coupling a gap in r²SCAN+rVV10 is usually too narrow, so it needn't be nearer the real one than the gap without."], "caution": "Some of these results are doubtful; see the notes after them.", "structure": {"cell": {"a": 5.369, "b": 7.07, "c": 4.348}, "sites": [["Pb", "2a", 0, 0, 0], ["S", "4g", 0.1446, 0.4023, 0]], "relaxed_in": "r²SCAN+rVV10", "starting_structure": "a calculated one from the Open Quantum Materials Database"}, "values": {"gap_slope_with_pressure_meV_per_GPa": -176, "gap_slope_with_log_volume_eV": 6.9, "least_direct_gap_slope_with_log_volume_eV": 3.18, "hydrostatic_bulk_modulus_GPa": 39.2}, "ground_state": {"method": "r²SCAN+rVV10", "program": "dft", "energy_above_hull_meV_per_atom": 109, "band_gap_eV": 0.62, "band_gap_with_spin_orbit_eV": 0.51, "magnetic_order": "none"}, "notes_on_the_results": {"notes": ["With 2% less and more volume (steps of 0.02 in ln V), and the shape and atoms relaxed, the pressure changes by +0.79 and −0.78 GPa, which is a bulk modulus of 39.2 GPa. Each 1% of volume changes a by 0.41%, b by −0.03% and c by 0.62%.", "The r²SCAN+rVV10 gap changes by −144 meV when squeezed and by +132 meV when stretched, so dE/d ln V is 6.90 eV and dE/dP is −175.7 meV per GPa.", "The least direct gap changes by −66 meV when squeezed and by +61 meV when stretched, so its dE/d ln V is 3.18 eV and its dE/dP is −81.1 meV per GPa.", "In this method a strain lowers the structure's energy, so it is mechanically unstable, and these results are for it with its symmetry kept.", "The remaining notes are on the crystal's structure and ground state.", "Another structure of this formula, one from the Materials Project in space group I4/mcm, lies 82 meV per atom below the crystal.", "Spin–orbit coupling narrows the gap in r²SCAN+rVV10 little, if at all. In our tests on such compounds of Pb, Bi or Po, that gap was typically 20 to 30% narrower than HSE06's, which may itself be too wide."]}, "run_times": {"this_property": ["r²SCAN+rVV10 relaxation in a fixed cell, 8 runs (6 atoms, 240 k-points): from 6 s (1 step) to 11 s (3 steps) on 16 vCPUs (AMD EPYC), summing to 60 s.", "r²SCAN+rVV10 single point with band energies, 3 runs (6 atoms, 120 k-points, bands at 60 k-points): 8 s each on 4 vCPUs (AMD EPYC), summing to 24 s.", "Together these used 18 vCPU-minutes."]}}